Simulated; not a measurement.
{"series": "Cl atoms in place of O in amorphous In–Zn oxide (In:Zn = 1:2)", "what_changes": "the site, named by the metals about the O that was taken out", "about": "These values are gathered from the members' own records, and the series may have further members that aren't given here. A pair of members is compared in the methods that have both. The methods disagree on it if two put it in opposite orders, each by more than any stated margin, and it's otherwise too close to tell if one is within that margin. Signs are counted likewise. A percentage is null where the mean size is within the margin. Agreement between methods doesn't show that they're right.", "quantities": [{"quantity": "the level (+1/−1) from the conduction edge, in eV"}, {"quantity": "the formation energy at charge +1, in eV"}, {"quantity": "the formation energy at charge −1, in eV"}, {"quantity": "the Fermi level at which the ion at charge +1 would take two electrons and part into a neutral vacancy and a distant ion, from the conduction edge, in eV"}, {"quantity": "the energy of filling the same site's vacancy from ½Cl₂, from charge 0 to +1, with electrons at the conduction edge, in eV"}, {"quantity": "the energy of filling the same site's vacancy from ½Cl₂, from charge +2 to +1, with electrons at the conduction edge, in eV"}, {"quantity": "the barrier of the lowest hop found at charge +1 (Cl moves to another place), in eV", "methods_and_checks": ["Plane-wave PAW DFT in our DFT code, in periodic amorphous cells of about 72 metal atoms that a learned potential quenched and r²SCAN relaxed. r²SCAN found the structures, and the hybrids are single points there. DD-PBE0 has 1/ε∞ of exact exchange, and HISS is a double range-separated hybrid. Each site is an O that was chosen at random, apart from its cell's others. \"HSE06, relaxed\" is no single point, but has each structure converged again in HSE06. At each charge DFT relaxed starting structures about the site. Where a first round of those gave a form of the wanted sort, with an even number of electrons, a learned potential proposed more. The lowest form of that sort was taken, which needn't be the lowest in the cell. Where hops were searched, it then settled, step by step, into any lower minimum that it reaches with its charge kept, either over less than 0.2 eV or, if that minimum is no hop away, by a way no higher than its lowest hop. The film wasn't annealed about it. At +1 it's the ion Cl⁻ at the chosen O's site, or within 2.5 Å of it. At −1, r²SCAN searched for a form that traps two further electrons on metals, of which one lies within 4.2 Å of that site or of the ion. Where there is none, or the level (+1/−1) lies over the conduction edge, it's a shallow donor as far as this search shows, and any such trap is at most metastable. Its starts had the ion at or beside its site, so that form and level are for an ion that has had no time to diffuse away. Parting into a neutral vacancy and a distant ion is often lower, and is estimated apart, where both were calculated. That adds the vacancy's formation energy to that of the added ion that is its cell's lowest in r²SCAN, with no interaction or barrier. Charge 0 wasn't searched, since all three traps of one electron that we tested gave it to the band in a larger cell. A hop moves the defect by over 1.5 Å, or changes which anions are bonded to each other. It keeps its charge all the way, and in r²SCAN has a barrier back of at least 0.15 eV. Ways on which the charge leaves for a band weren't aimed at, and don't count. A move of under 2.5 Å counts only if the ion both loses a metal and gains one. Changing places with an O was hardly searched. A hop may only cross the void that it's in, and leaving that can take several times as much, so the lowest doesn't show how mobile it is. Its hops were aimed at places between the film's atoms. Most leave its own site vacant, though an O may move in. Those by way of a second vacancy, which may be far lower, weren't searched. A hop's barrier is r²SCAN's highest saddle over the start, with no zero-point energy or correction for images. Where it has several, those within 0.1 eV of that one were tested too, and some lower ones, as where its prefactor is large. Its rate adds the waiting time over any of them that lengthens the wait by a quarter or more in some method. An untested one may still be the slowest. A rate is along that one way, and counts no time in any minimum but the start. A hop's end may fall further. A single hop may be undone, so these aren't the activation energies of diffusion. A hop is a site's lowest of its sort in r²SCAN, even where the defect would sooner ionise. A site has no value where none of that sort was converged, and may have none where its search suggests a lower one, so those that have one needn't be typical. Nor has it one in a method in which the hop is shallow, with a filled level at its start or a counted saddle over the conduction edge or within 0.3 eV of it. Of a site's hops that end with the same sort of bonds among anions, only the lowest counts, and none does where a lower way was left unjoined. At 14 sites of seven such defects in two compositions, r²SCAN's search was repeated with about twice the starts and paths. Two, of F and Cl in an O's place, found lower starts and hadn't ended. Of the others' 14 lowest barriers, eight stayed within 0.05 eV, and six fell, by 3 to 23%, so a lower hop is often missed. Converged again in cells four times as large, in r²SCAN at the lower cutoff, 13 barriers moved by 0.06 eV (root mean square; 4% of their mean), and one of them by about 20%. Another, which moves 26 atoms, didn't converge there. At the same structures, 94 r²SCAN barriers, none of them O₂'s, differed in VASP by 0.05 eV (root mean square; 4% of their mean), and the oxide ion's by 9%. Against the RPA at the same structures, 131 barriers of F, Cl, N₂ and the oxide ion differed by 8% in r²SCAN, 4% in HSE06, 5% in DD-PBE0 and 14% in HISS (root mean squares, over their mean of 1.3 eV). These defects' prefactors weren't tested, and nor was the harmonic approximation. We know of no measured barrier or rate that is surely this defect's, so these values are unchecked."], "members": [{"member": "cell 1, site 154 (In2Zn2)", "r²SCAN": 2.17, "HSE06": 2.32, "DD-PBE0": 2.32, "HISS": 2.52, "HSE06, relaxed": 2.32}, {"member": "cell 2, site 96 (In2Zn2)", "note": "Its own metals are InZn2. It starts from a lower form than the first search's, into which it settled.", "r²SCAN": 0.68, "HSE06": 0.59, "DD-PBE0": 0.59, "HISS": 0.39, "HSE06, relaxed": 0.58}, {"member": "cell 4, site 146 (In2Zn)", "r²SCAN": 2.29, "HSE06": 2.41, "DD-PBE0": 2.41, "HISS": 2.65, "HSE06, relaxed": 2.4}, {"member": "cell 5, site 74 (InZn3)", "note": "Its own metals are InZn2.", "r²SCAN": 2.5, "HSE06": 2.65, "DD-PBE0": 2.65, "HISS": 2.82, "HSE06, relaxed": 2.61}, {"member": "cell 6, site 146 (In2Zn2)", "note": "Its own metals are InZn2.", "r²SCAN": 1.75, "HSE06": 1.72, "DD-PBE0": 1.72, "HISS": 1.63, "HSE06, relaxed": 1.74}, {"member": "cell 7, site 140 (In2Zn2)", "note": "Its own metals are In2Zn. Its defect led to a lower form of the cell. It starts from a lower form than the first search's, into which it settled.", "r²SCAN": 1.19, "HSE06": 1.07, "DD-PBE0": 1.08, "HISS": 0.99, "HSE06, relaxed": 1.08}], "agreement": {"margin": 0.05, "all methods": {"on_each_member's_sign": {"agree": 6, "disagree": 0}, "on_each_pair's_order": {"agree": 15, "disagree": 0}}, "HSE06 against r²SCAN": {"on_each_member's_sign": {"agree": 6, "disagree": 0}, "on_each_pair's_order": {"agree": 15, "disagree": 0}, "mean_difference": 0.03, "mean_absolute_difference_as_percent_of_the_mean_size": 6.2, "mean_absolute_difference_in_changes_between_members_as_percent_of_their_mean_size": 17.3}, "DD-PBE0 against r²SCAN": {"on_each_member's_sign": {"agree": 6, "disagree": 0}, "on_each_pair's_order": {"agree": 15, "disagree": 0}, "mean_difference": 0.0317, "mean_absolute_difference_as_percent_of_the_mean_size": 6.1, "mean_absolute_difference_in_changes_between_members_as_percent_of_their_mean_size": 16.9}, "HISS against r²SCAN": {"on_each_member's_sign": {"agree": 6, "disagree": 0}, "on_each_pair's_order": {"agree": 15, "disagree": 0}, "mean_difference": 0.07, "mean_absolute_difference_as_percent_of_the_mean_size": 15.5, "mean_absolute_difference_in_changes_between_members_as_percent_of_their_mean_size": 41.7}, "HSE06, relaxed against r²SCAN": {"on_each_member's_sign": {"agree": 6, "disagree": 0}, "on_each_pair's_order": {"agree": 15, "disagree": 0}, "mean_difference": 0.025, "mean_absolute_difference_as_percent_of_the_mean_size": 5.6, "mean_absolute_difference_in_changes_between_members_as_percent_of_their_mean_size": 16.0}}}]}